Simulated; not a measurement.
{"formula": "Mg3Ni2Ge2", "space_group": "Pbcm", "property": "relaxed structure and formation energy", "method": {"name": "r²SCAN", "program": "dft", "known_error": "On alloys and other crystals with few anions or none in our tests, it missed measured formation enthalpies by 0.05 eV per atom and volumes by 1.5% on average. Its competing phases and elements may have used any of our builds. Put on one zero, their energies agreed within 0.13 meV per atom in nine of ten, but about one magnetic run in fifty ended in another state."}, "notes": ["A learned potential took the relaxation's first steps, and DFT finished it. No distortion of lower symmetry was looked for, except any that an order of spins or orbitals brings, so the crystal may be unstable against one.", "The hull is built from a list of measured and predicted phases of these elements, in the same method. Most of those were relaxed by a learned potential and then loosely by DFT, which in a few left the potential's cell as it was.", "In our tests the cohesive energies of 22 transition metals missed by 0.4 eV per atom on average, and a compound carries its elements' errors in proportion.", "The states at the Fermi level are averaged over about 0.1 eV.", "A label such as Mg1 counts that element's sites, in the structure's order.", "The formation energy is relative to hcp Mg, ferromagnetic fcc Ni and diamond Ge.", "Our list of phases has no other structure of this formula, so none was compared."], "structure": {"cell": {"a": 5.149, "b": 7.197, "c": 12.175}, "sites": [["Mg", "4d", 0.1311, 0.2403, 0.25], ["Mg", "8e", 0.3632, 0.6104, 0.6005], ["Ni", "8e", 0.1341, 0.5337, 0.0883], ["Ge", "4c", 0.1421, 0.25, 0], ["Ge", "4d", 0.3615, 0.5904, 0.25]], "relaxed_in": "r²SCAN", "before_relaxation": {"source": "a calculated one from the Alexandria database", "space_group": "Pbcm", "cell": {"a": 5.19, "b": 7.256, "c": 12.285}, "sites": [["Mg", "4d", 0.129, 0.2428, 0.25], ["Mg", "8e", 0.3616, 0.6097, 0.6003], ["Ni", "8e", 0.1333, 0.5348, 0.0891], ["Ge", "4c", 0.1486, 0.25, 0], ["Ge", "4d", 0.366, 0.5935, 0.25]]}}, "values": {"formation_energy_eV_per_atom": -0.349, "energy_above_hull_meV_per_atom": 8, "cohesive_energy_eV_per_atom": 3.52, "band_gap_eV": 0.0, "states_at_fermi_level_per_eV_per_atom": 0.28, "unenhanced_sommerfeld_coefficient_mJ_per_K2_per_mol_of_atoms": 0.65, "density_g_per_cm3": 4.94, "volume_Å3_per_atom": 16.11, "magnetic_order": "none", "dimensions_of_bonding": 3, "is_polar": false, "nearest_neighbours_Å": {"Ni–Ge": 2.31, "Mg–Ni": 2.64, "Mg–Ge": 2.72}, "neighbours": {"Mg1": "5 Ge at 2.76 to 3.05 Å, 4 Ni (2 at 2.82 and 2 at 2.89 Å) and 6 Mg (2 at 3.31, 2 at 3.33 and 2 at 3.35 Å)", "Mg2": "4 Ni at 2.64 to 2.82 Å, 5 Ge at 2.72 to 3.09 Å and 5 Mg at 3.17 to 3.35 Å", "Ni": "3 Ge (1 at 2.31, 1 at 2.33 and 1 at 2.37 Å), 1 Ni at 2.60 Å and 6 Mg at 2.64 to 2.89 Å", "Ge1": "4 Ni (2 at 2.31 and 2 at 2.37 Å) and 8 Mg (2 at 3.00, 4 at 3.05 and 2 at 3.09 Å) [distorted icosahedron]", "Ge2": "2 Ni at 2.33 Å (116° apart) and 7 Mg at 2.72 to 2.83 Å"}, "shortest_distances_of_other_pairs_Å": {"Ge–Ge": 3.87}, "lowest_mixture_of_other_formulas": [{"formula": "MgNiGe", "space_group": "Pnma", "share_of_atoms": 0.429, "formation_energy_eV_per_atom": -0.363, "structure_is_from": "the Materials Project"}, {"formula": "Mg2Ge", "space_group": "Fm-3m", "share_of_atoms": 0.286, "formation_energy_eV_per_atom": -0.351, "structure_is_from": "the Materials Project"}, {"formula": "Mg2Ni3Ge", "space_group": "R-3m", "share_of_atoms": 0.286, "formation_energy_eV_per_atom": -0.355, "structure_is_by_analogy": true}], "energy_above_that_mixture_meV_per_atom": 8}, "notes_on_the_results": {"notes": ["The relaxed crystal is itself among the listed phases, one from Alexandria.", "No lower state came from starting with parallel spins."]}, "run_times": {"relaxation_and_ground_state": ["The learned potential PET-OMat, first guess at the structure, which DFT may not use (28 atoms): 9 s on 4 vCPUs (AMD EPYC).", "r²SCAN single point (28 atoms, 24 k-points, spin-polarised): 56 s on 4 vCPUs (Intel Xeon).", "r²SCAN single point, 4 runs (28 atoms): from 17 s (105 k-points, light settings) to 33 s (105 k-points, spin-polarised, light settings) on 16 vCPUs (Intel Xeon), summing to 1.8 min.", "r²SCAN relaxation (28 atoms, 108 k-points, 5 steps): 27 s on 16 vCPUs (Intel Xeon).", "r²SCAN single point with band energies (28 atoms, 96 k-points, bands at 127 k-points): 49 s on 16 vCPUs (Intel Xeon).", "Together these used 53 vCPU-minutes."]}}